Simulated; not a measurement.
{"formula": "ThWO4(TeO3)", "space_group": "P2_1/c", "property": "elastic stiffness", "method": {"name": "r²SCAN, from the stresses under strains of about 1% with the atoms relaxed, at 0 K", "program": "dft", "known_error": "In our tests of r²SCAN on semiconductors and insulators without moments, the bulk modulus was typically 6% from the measured one (167 crystals), and the shear modulus 4%, mostly too high (57)."}, "notes": ["The constants are the independent ones, in Voigt's notation, with x along a and y in the plane of a and b.", "The first three moduli are a polycrystal's, as Hill's means of Reuss's and Voigt's bounds, and they give the sound speeds and the Debye temperature. The hydrostatic bulk modulus is a single crystal's, in the limit of zero pressure. The minimum conductivity is Cahill's estimate of what vibrations alone would carry in the same solid fully disordered, at high temperature, and isn't the crystal's.", "An elastically stable crystal can still have unstable vibrations.", "The values leave out spin–orbit coupling.", "The remaining notes are on the crystal's structure and ground state.", "In a wide-gap oxide of Ti, V, Nb, Ta, Mo or W, the gap in r²SCAN is typically 0 to 15% below the measured edge of absorption, by our tests."], "structure": {"cell": {"a": 4.129, "b": 8.567, "c": 15.392, "beta": 92.88}, "sites": [["Th", "4e", 0.0037, 0.1373, 0.2752], ["W", "4e", 0.1046, 0.151, 0.5548], ["Te", "4e", 0.4167, 0.575, 0.6074], ["O", "4e", 0.003, 0.0868, 0.4357], ["O", "4e", 0.0078, 0.096, 0.848], ["O", "4e", 0.0281, 0.1477, 0.0405], ["O", "4e", 0.0374, 0.1366, 0.6758], ["O", "4e", 0.4726, 0.6458, 0.9449], ["O", "4e", 0.4909, 0.7333, 0.1688], ["O", "4e", 0.4934, 0.0699, 0.1991]], "relaxed_in": "r²SCAN", "starting_structure": "a measured one from the Crystallography Open Database"}, "values": {"bulk_modulus_GPa": 101, "shear_modulus_GPa": 44.3, "young_modulus_GPa": 116, "poisson_ratio": 0.31, "elastically_stable": true, "elastic_constants_GPa": {"C11": 146, "C12": 65.2, "C13": 59.0, "C22": 155, "C23": 98.2, "C33": 171, "C44": 55.6, "C55": 36.6, "C66": 53.6, "C15": 7.4, "C25": -4.7, "C35": -4.7, "C46": -0.2}, "density_g_per_cm3": 8.01, "hydrostatic_bulk_modulus_GPa": 99.8, "bulk_modulus_bounds_GPa": [99.8, 102], "shear_modulus_bounds_GPa": [42.8, 45.8], "universal_anisotropy_index": 0.37, "bulk_over_shear_modulus": 2.28, "young_moduli_along_x_y_z_GPa": [113, 90.1, 106], "linear_compressibilities_along_x_y_z_per_TPa": [4.5, 2.89, 2.63], "longitudinal_sound_speed_km_per_s": 4.47, "transverse_sound_speed_km_per_s": 2.35, "mean_sound_speed_km_per_s": 2.63, "debye_temperature_K": 328, "minimum_lattice_thermal_conductivity_W_per_m_K": 0.9}, "ground_state": {"method": "r²SCAN", "program": "dft", "energy_above_hull_meV_per_atom": 0, "magnetic_order": "none"}, "run_times": {"this_property": ["r²SCAN relaxation in a fixed cell for the elastic constants, 9 runs (40 atoms, 36 k-points): from 14 s (1 step) to 3.2 min (10 steps) on 16 vCPUs, summing to 11 min."]}}